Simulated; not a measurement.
{"series": "A radical breaks one of a surface atom's bonds (the etchant: X; the surface: Ge(100)-(2×1), with one H on each dimer atom; the site: 1; the bond: to *Ge (a back bond); the atom's end groups: X₂; the atom's bonds to the solid: 2; the atom that the radical attacks: the reacting one; the earlier steps: 1 × HX)", "what_changes": "the halogen X", "about": "These values are gathered from the members' own records, and the series may have further members that aren't given here. A pair of members is compared in the methods that have both. The methods disagree on it if two put it in opposite orders, each by more than any stated margin, and it's otherwise too close to tell if one is within that margin. Signs are counted likewise. A percentage is null where the mean size is within the margin. Agreement between methods doesn't show that they're right.", "quantities": [{"quantity": "the reaction energy, in eV", "methods_and_checks": ["Plane-wave PAW DFT on slabs in the DFT code, with no zero-point terms. A learned potential proposed the structures, r²SCAN+rVV10 converged them, and any other method is a single point on those. For five abstractions of H from silanes and germane by H or Br atoms in the gas, whose measured activation energies are 0.03 to 0.22 eV, r²SCAN+rVV10 and HSE06-D3(BJ) gave no barrier, and CCSD(T) on r²SCAN+rVV10's paths was 67% too low, so all missed our mark. The highest step of one atom's removal didn't predict the measured activation energies of eight whole etches of Si and SiO₂, and missed our mark. Three of those, all by halogens or their atoms, had a stage for which no path to a stable product was found, and the other five were off by 0.8 eV on average (about 80%). RPBE has no dispersion term, so can put a state that dispersion binds, as it does a large adsorbed molecule, far too high. The methods' agreement is therefore also counted without it. A value “on a cluster” is a hybrid's on the slab, corrected to the named method on a cluster that is cut from it, and so isn't independent of that hybrid's."], "members": [{"member": "F", "note": "Its own record lists a doubt. One of its states has partly filled levels, and so no true spin state.", "r²SCAN+rVV10": -3.2, "HSE06-D3(BJ)": -2.95, "rev-vdW-DF2": -3.47, "RPBE": -3.03, "ωB97M-V on a cluster": -3.07}, {"member": "Cl", "note": "Its own record lists a doubt. One of its states has partly filled levels, and so no true spin state.", "r²SCAN+rVV10": -1.76, "HSE06-D3(BJ)": -1.66, "rev-vdW-DF2": -1.83, "RPBE": -1.53, "ωB97M-V on a cluster": -1.69}, {"member": "Br", "note": "Its own record lists a doubt. One of its states has partly filled levels, and so no true spin state.", "r²SCAN+rVV10": -1.34, "HSE06-D3(BJ)": -1.26, "rev-vdW-DF2": -1.42, "RPBE": -1.07, "ωB97M-V on a cluster": -1.17}, {"member": "I", "note": "Its own record lists a doubt. One of its states has partly filled levels, and so no true spin state.", "r²SCAN+rVV10": -0.92, "HSE06-D3(BJ)": -0.92, "rev-vdW-DF2": -1.02, "RPBE": -0.61, "ωB97M-V on a cluster": -0.73}], "agreement": {"margin": 0.03, "all methods but RPBE and ωB97M-V on a cluster": {"on_each_member's_sign": {"agree": 4, "disagree": 0}, "on_each_pair's_order": {"agree": 6, "disagree": 0}}, "all methods": {"on_each_member's_sign": {"agree": 4, "disagree": 0}, "on_each_pair's_order": {"agree": 6, "disagree": 0}}, "HSE06-D3(BJ) against r²SCAN+rVV10": {"on_each_member's_sign": {"agree": 4, "disagree": 0}, "on_each_pair's_order": {"agree": 6, "disagree": 0}, "mean_difference": 0.108, "mean_absolute_difference_as_percent_of_the_mean_size": 6.0, "mean_absolute_difference_in_changes_between_members_as_percent_of_their_mean_size": 10.6}, "rev-vdW-DF2 against r²SCAN+rVV10": {"on_each_member's_sign": {"agree": 4, "disagree": 0}, "on_each_pair's_order": {"agree": 6, "disagree": 0}, "mean_difference": -0.13, "mean_absolute_difference_as_percent_of_the_mean_size": 7.2, "mean_absolute_difference_in_changes_between_members_as_percent_of_their_mean_size": 8.5}, "RPBE against r²SCAN+rVV10": {"on_each_member's_sign": {"agree": 4, "disagree": 0}, "on_each_pair's_order": {"agree": 6, "disagree": 0}, "mean_difference": 0.245, "mean_absolute_difference_as_percent_of_the_mean_size": 13.6, "mean_absolute_difference_in_changes_between_members_as_percent_of_their_mean_size": 6.3}, "ωB97M-V on a cluster against r²SCAN+rVV10": {"on_each_member's_sign": {"agree": 4, "disagree": 0}, "on_each_pair's_order": {"agree": 6, "disagree": 0}, "mean_difference": 0.14, "mean_absolute_difference_as_percent_of_the_mean_size": 7.8, "mean_absolute_difference_in_changes_between_members_as_percent_of_their_mean_size": 5.5}}}, {"quantity": "the adsorption energy, in eV", "methods_and_checks": ["Plane-wave PAW DFT on slabs in the DFT code, with no zero-point terms. A learned potential proposed the structures, r²SCAN+rVV10 converged them, and any other method is a single point on those. For five abstractions of H from silanes and germane by H or Br atoms in the gas, whose measured activation energies are 0.03 to 0.22 eV, r²SCAN+rVV10 and HSE06-D3(BJ) gave no barrier, and CCSD(T) on r²SCAN+rVV10's paths was 67% too low, so all missed our mark. The highest step of one atom's removal didn't predict the measured activation energies of eight whole etches of Si and SiO₂, and missed our mark. Three of those, all by halogens or their atoms, had a stage for which no path to a stable product was found, and the other five were off by 0.8 eV on average (about 80%). RPBE has no dispersion term, so can put a state that dispersion binds, as it does a large adsorbed molecule, far too high. The methods' agreement is therefore also counted without it. A value “on a cluster” is a hybrid's on the slab, corrected to the named method on a cluster that is cut from it, and so isn't independent of that hybrid's."], "members": [{"member": "Cl", "note": "Its own record lists a doubt. One of its states has partly filled levels, and so no true spin state. It rests on a state in which the gas has taken part of an electron from the slab with no covalent bond, which semilocal DFT probably puts too low. Here the adsorbed radical has already lost most of its spin, and so is chemically bound.", "r²SCAN+rVV10": -1.59, "HSE06-D3(BJ)": -1.36, "rev-vdW-DF2": -1.84, "RPBE": -1.18}, {"member": "Br", "note": "Its own record lists a doubt. One of its states has partly filled levels, and so no true spin state. Here the adsorbed radical has already lost most of its spin, and so is chemically bound.", "r²SCAN+rVV10": -1.15, "HSE06-D3(BJ)": -0.92, "rev-vdW-DF2": -1.43, "RPBE": -0.79}, {"member": "I", "note": "Its own record lists a doubt. One of its states has partly filled levels, and so no true spin state.", "r²SCAN+rVV10": -0.69, "HSE06-D3(BJ)": -0.76, "rev-vdW-DF2": -0.74, "RPBE": -0.18, "ωB97M-V on a cluster": -0.57}], "agreement": {"margin": 0.03, "all methods but RPBE and ωB97M-V on a cluster": {"on_each_member's_sign": {"agree": 3, "disagree": 0}, "on_each_pair's_order": {"agree": 3, "disagree": 0}}, "all methods": {"on_each_member's_sign": {"agree": 3, "disagree": 0}, "on_each_pair's_order": {"agree": 3, "disagree": 0}}, "HSE06-D3(BJ) against r²SCAN+rVV10": {"on_each_member's_sign": {"agree": 3, "disagree": 0}, "on_each_pair's_order": {"agree": 3, "disagree": 0}, "mean_difference": 0.13, "mean_absolute_difference_as_percent_of_the_mean_size": 15.5, "mean_absolute_difference_in_changes_between_members_as_percent_of_their_mean_size": 33.3}, "rev-vdW-DF2 against r²SCAN+rVV10": {"on_each_member's_sign": {"agree": 3, "disagree": 0}, "on_each_pair's_order": {"agree": 3, "disagree": 0}, "mean_difference": -0.193, "mean_absolute_difference_as_percent_of_the_mean_size": 16.9, "mean_absolute_difference_in_changes_between_members_as_percent_of_their_mean_size": 25.6}, "RPBE against r²SCAN+rVV10": {"on_each_member's_sign": {"agree": 3, "disagree": 0}, "on_each_pair's_order": {"agree": 3, "disagree": 0}, "mean_difference": 0.427, "mean_absolute_difference_as_percent_of_the_mean_size": 37.3, "mean_absolute_difference_in_changes_between_members_as_percent_of_their_mean_size": 16.7}}}]}